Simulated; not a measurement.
{"material": "amorphous SiO₂/largely crystalline HfO₂ with an oxide layer of 50% Al and 50% Dy", "family": "dipole layers between amorphous silica and largely crystalline hafnia", "design": {"dopant": "Al", "codopant": "Dy", "share": 50}, "added_cations_1e14_per_cm2": {"Al": 3.63, "Dy": 3.63}, "method": "Learned potentials made this structure. NEP89 quenched the two films, and PET-MAD relaxed them, and then, with every mass set to 25 u, melted the middle of the stack at 5000 K, held it at 3200 K for 4.5 ps, cooled it to 1400 K in 9 ps and then to 100 K, and relaxed it. r²SCAN in our DFT code at 500 eV (PAW, Γ point, dipole correction) then relaxed it for up to 12 steps, towards 0.12 eV/Å. Atoms tagged 0 stayed where the potentials put them, and those tagged 2 moved as one body. The undoped stacks' and crystalline oxides' values were calculated beforehand in our DFT code, with the same PAW files. A threshold shift is the vacuum step of a blank, which is the same stack with a layer of HfO₂, less this stack's. The learned potential is poor for open 4f shells, so it melted Y in place of Dy, and only the DFT relaxation tells the two apart. There Dy is trivalent, with its 4f electrons held in the core, so their levels are left out of the gap.", "check_against_measurements": "This method missed its check: for six elements, differences between mean shifts were 0.32 V off, where 0.25 was allowed and predicting no change gives 0.44. That supports a large change's direction, and not its size. The other quantities are unchecked. Measured with Al alone, in other stacks: +40 mV for each 10¹⁴/cm² (Suarez-Segovia et al., IEEE Electron Device Letters), and +0.12 V for 0.56 nm of its oxide (Zheng et al., IEEE Transactions on Electron Devices, 2022). Measured with Dy alone, in other stacks: about −0.25 V from a 1 nm cap, of which an unknown share reached the interface (Van Elshocht et al., Journal of Vacuum Science and Technology B 27, 209, 2009).", "limits": "There is no silicon channel, gate metal or fixed charge, and the layer was put at the interface by hand. The potentials have no explicit long-range electrostatics. PET-MAD's energies favour large dipoles more than r²SCAN's do, so it probably exaggerates differences between layers. The slab's free faces can set its gap. The melt's height is fixed by an assumed volume for each oxide, which the added thickness mostly repeats.", "note": "This is one small glass. Its step scatters from glass to glass by 0.6 to 1.2 V, depending on the layer, so only the mean of many is a prediction. A state's shares are as our DFT code divides it among the atoms, and another division would give other shares.", "caution": "Some of these results are doubtful; see the notes after them.", "zero_of_the_shifts": "The blank only adds HfO₂ to HfO₂, which should shift nothing, yet its vacuum step lies 0.26 ± 0.05 V from that of the stack with no layer, for an unknown cause. So the zero of these shifts is unsure by about that much, and those from the blank were mostly more negative than the measured ones. This layer's mean shift is negative from the blank and positive from the stack with no layer, so the calculation doesn't show which way it moves a threshold.", "threshold_shift_of_all_cells_V": {"mean": -0.203, "standard_error": 0.077, "cells": 127, "mean_from_the_stack_with_no_layer": 0.067}, "r2SCAN": {"vacuum_step_hafnia_less_silica_eV": -1.391, "slab_gap_eV": 4.291, "highest_filled_state_shares": {"O": 0.94, "Si": 0.0, "Hf": 0.05, "Dy": 0.0, "Al": 0.01}, "lowest_empty_state_shares": {"O": 0.4, "Si": 0.0, "Hf": 0.58, "Dy": 0.02, "Al": 0.0}, "threshold_shift_V": 0.617, "largest_force_left_eV_per_angstrom": 0.562, "dopants": {"Al": {"effective_coordination_number": 3.93, "oxygen_bond_angstrom": 1.763, "share_of_its_oxygens_on_Si": 0.46, "share_of_its_oxygens_on_Hf": 0.38}, "Dy": {"effective_coordination_number": 5.21, "oxygen_bond_angstrom": 2.277, "share_of_its_oxygens_on_Si": 0.5, "share_of_its_oxygens_on_Hf": 0.5}}, "Si_O_Si_bridges": 42, "oxygens_on_one_Si": 12, "O_O_bonds": 0}, "structure_from_the_learned_potentials": {"cell_angstrom": [10.5, 10.5, 29.0], "elements": "O O O O O O Si O O O O Si O Si O O O O O O Si Si O O O Si O O Si Si O O Si O O O Si Si O O O Si O Si O Si O O O O O Si Si Si O O Si Si O Si O Si O Si O O O Si O O O Si O O O Hf O O O Hf Hf Hf O O O Hf Hf O O O O O O O O O O O Hf O O Hf O Hf O Hf O O Hf Hf O O Hf O O Hf Hf Hf O O O O O Hf Hf Hf O O O O O O Hf O O O Hf Hf O O Hf Hf O O O O O Dy O Dy O Dy O Al O Dy O Al O Al Al O O O", "tags": "10001101011011010100010001101011110100110100101110011000110110110010001012112222121121221212222111111221211221212112211222212111121221121112221211111111111111111111", "positions_angstrom": [[0.674, 1.701, 13.901], [0.661, 9.747, 8.296], [6.392, 0.08, 6.031], [7.056, 6.276, 7.92], [9.224, 1.683, 12.023], [6.712, 4.314, 9.865], [3.548, 4.322, 8.542], [4.94, 0.741, 13.86], [1.014, 5.761, 5.673], [2.492, 8.521, 10.324], [5.687, 8.855, 12.836], [2.032, 4.522, 5.972], [5.028, 6.46, 11.742], [7.584, 8.954, 9.682], [0.21, 8.219, 6.178], [8.774, 1.952, 9.517], [8.786, 9.761, 7.02], [3.554, 5.309, 9.845], [6.623, 9.384, 8.445], [3.448, 2.837, 9.19], [7.683, 5.137, 8.851], [4.562, 1.928, 14.895], [4.848, 4.446, 7.573], [6.923, 8.059, 6.095], [3.56, 4.6, 5.32], [9.812, 6.926, 9.462], [4.852, 3.77, 11.532], [0.083, 6.417, 8.084], [1.762, 9.803, 9.535], [8.781, 2.547, 8.045], [8.875, 8.22, 9.065], [2.982, 5.089, 12.609], [4.539, 9.696, 13.579], [7.084, 7.962, 15.766], [0.452, 0.403, 5.917], [2.575, 5.607, 15.195], [10.4, 6.648, 6.474], [6.131, 1.59, 6.598], [3.426, 3.092, 14.492], [7.438, 6.988, 13.015], [1.228, 3.154, 5.523], [3.478, 4.783, 14.144], [7.602, 1.926, 7.157], [0.953, 1.858, 6.484], [0.051, 7.325, 10.797], [5.069, 4.354, 5.966], [8.759, 5.764, 9.87], [6.834, 7.937, 10.668], [6.745, 1.96, 11.111], [2.431, 1.623, 7.093], [10.278, 2.245, 7.538], [9.657, 1.318, 13.545], [8.205, 1.295, 10.859], [3.51, 1.493, 8.285], [5.62, 2.829, 5.646], [5.017, 1.381, 7.752], [6.202, 7.506, 12.083], [6.438, 3.549, 11.295], [8.871, 6.285, 5.988], [4.068, 5.186, 11.388], [1.08, 10.26, 10.998], [7.275, 6.494, 6.329], [7.157, 4.082, 12.633], [2.032, 9.118, 11.82], [2.263, 4.556, 7.584], [8.531, 4.134, 7.913], [8.072, 10.177, 10.662], [10.399, 9.663, 6.85], [6.222, 5.468, 5.574], [3.064, 0.186, 9.095], [9.484, 7.514, 14.652], [7.186, 9.444, 6.91], [0.45, 0.063, 16.269], [3.975, 10.286, 23.668], [3.71, 1.359, 20.008], [9.116, 7.914, 19.488], [9.212, 2.64, 21.666], [7.472, 7.846, 23.622], [7.478, 10.289, 23.671], [5.723, 3.887, 23.25], [5.959, 3.084, 19.467], [7.474, 1.229, 22.145], [9.339, 10.198, 13.662], [7.468, 2.906, 17.234], [3.973, 2.593, 23.618], [3.901, 0.286, 18.302], [3.978, 6.473, 22.144], [9.225, 0.109, 21.857], [2.013, 6.748, 17.922], [3.972, 5.036, 23.676], [9.129, 9.262, 17.945], [2.218, 2.633, 21.665], [0.478, 5.033, 23.68], [9.22, 7.887, 21.665], [5.727, 0.11, 21.853], [7.516, 1.617, 20.015], [5.635, 1.412, 18.334], [5.784, 4.771, 18.001], [2.256, 2.816, 19.577], [7.339, 6.857, 19.926], [0.536, 3.994, 19.932], [5.727, 9.138, 23.243], [5.72, 2.637, 21.662], [3.9, 5.443, 18.225], [7.473, 5.038, 23.68], [9.334, 2.784, 19.534], [9.28, 1.249, 18.215], [0.468, 2.591, 23.621], [9.222, 3.888, 23.255], [5.753, 8.182, 19.624], [5.726, 5.358, 21.86], [5.623, 9.349, 17.791], [7.475, 6.476, 22.15], [4.019, 6.685, 19.842], [8.722, 2.133, 14.606], [2.228, 9.135, 23.243], [0.478, 6.47, 22.148], [0.442, 0.082, 18.312], [2.241, 4.212, 17.938], [2.234, 7.882, 21.658], [7.467, 2.595, 23.623], [3.982, 7.844, 23.616], [9.226, 5.361, 21.868], [2.241, 8.121, 19.506], [3.974, 1.224, 22.143], [0.511, 5.35, 18.458], [0.492, 9.129, 19.701], [7.384, 9.357, 19.775], [0.523, 1.447, 20.024], [0.483, 7.841, 23.615], [7.396, 0.306, 16.281], [2.226, 5.355, 21.858], [9.226, 9.14, 23.248], [3.827, 1.227, 16.157], [9.75, 3.945, 17.725], [0.476, 10.282, 23.674], [7.848, 4.825, 17.541], [7.432, 0.307, 18.348], [4.07, 3.909, 19.667], [2.223, 0.107, 21.854], [0.474, 1.223, 22.148], [2.224, 3.887, 23.25], [2.069, 1.45, 18.02], [5.727, 7.886, 21.658], [5.027, 5.17, 14.319], [7.597, 5.177, 15.397], [1.289, 8.33, 13.001], [2.548, 7.636, 15.911], [0.445, 6.688, 20.018], [9.056, 9.422, 15.711], [3.979, 9.262, 19.779], [1.608, 1.868, 15.75], [4.457, 7.068, 16.965], [6.523, 4.307, 14.227], [6.01, 2.713, 15.017], [9.69, 8.245, 12.546], [2.378, 9.344, 17.803], [7.886, 6.809, 14.726], [4.295, 8.913, 15.043], [5.503, 8.347, 16.307], [7.498, 1.967, 15.78], [9.241, 6.433, 18.018], [7.747, 4.128, 19.546], [3.276, 9.799, 12.612]]}, "structure_after_r2SCAN": {"cell_angstrom": [10.5, 10.5, 29.0], "elements": "O O O O O O Si O O O O Si O Si O O O O O O Si Si O O O Si O O Si Si O O Si O O O Si Si O O O Si O Si O Si O O O O O Si Si Si O O Si Si O Si O Si O Si O O O Si O O O Si O O O Hf O O O Hf Hf Hf O O O Hf Hf O O O O O O O O O O O Hf O O Hf O Hf O Hf O O Hf Hf O O Hf O O Hf Hf Hf O O O O O Hf Hf Hf O O O O O O Hf O O O Hf Hf O O Hf Hf O O O O O Dy O Dy O Dy O Al O Dy O Al O Al Al O O O", "tags": "10001101011011010100010001101011110100110100101110011000110110110010001012112222121121221212222111111221211221212112211222212111121221121112221211111111111111111111", "positions_angstrom": [[0.569, 1.83, 13.602], [0.661, 9.747, 8.296], [6.392, 0.08, 6.031], [7.056, 6.276, 7.92], [8.963, 1.797, 11.982], [6.65, 4.349, 9.814], [3.548, 4.322, 8.542], [4.74, 0.698, 13.562], [1.014, 5.761, 5.673], [2.468, 8.356, 10.101], [5.846, 8.856, 12.843], [2.032, 4.522, 5.972], [5.009, 6.52, 11.731], [7.582, 8.947, 9.675], [0.21, 8.219, 6.178], [8.736, 1.944, 9.502], [8.786, 9.761, 7.02], [3.55, 5.363, 9.797], [6.623, 9.384, 8.445], [3.448, 2.837, 9.19], [7.683, 5.137, 8.851], [4.419, 1.881, 14.615], [4.848, 4.446, 7.573], [6.923, 8.059, 6.095], [3.56, 4.6, 5.32], [9.845, 6.886, 9.473], [4.785, 3.834, 11.506], [0.083, 6.417, 8.084], [1.789, 9.739, 9.473], [8.781, 2.547, 8.045], [8.946, 8.244, 9.178], [2.902, 5.195, 12.515], [4.511, 9.608, 13.346], [6.868, 7.861, 15.496], [0.452, 0.403, 5.917], [2.629, 5.559, 15.162], [10.4, 6.648, 6.474], [6.131, 1.59, 6.598], [3.341, 3.113, 14.245], [7.531, 6.927, 12.904], [1.228, 3.154, 5.523], [3.446, 4.786, 14.004], [7.602, 1.926, 7.157], [0.953, 1.858, 6.484], [0.175, 7.163, 10.787], [5.069, 4.354, 5.966], [8.752, 5.763, 9.876], [6.82, 7.889, 10.599], [6.561, 1.958, 10.945], [2.431, 1.623, 7.093], [10.278, 2.245, 7.538], [9.611, 1.255, 13.344], [8.039, 1.311, 10.787], [3.51, 1.493, 8.285], [5.62, 2.829, 5.646], [5.017, 1.381, 7.752], [6.262, 7.488, 12.044], [6.352, 3.55, 11.205], [8.871, 6.285, 5.988], [4.042, 5.266, 11.337], [1.094, 10.044, 10.973], [7.275, 6.494, 6.329], [7.128, 4.034, 12.522], [2.059, 8.844, 11.653], [2.263, 4.556, 7.584], [8.531, 4.134, 7.913], [7.954, 10.202, 10.635], [10.399, 9.663, 6.85], [6.222, 5.468, 5.574], [3.064, 0.186, 9.095], [9.468, 7.544, 14.605], [7.186, 9.444, 6.91], [0.155, 0.019, 15.784], [3.49, 10.005, 23.086], [3.218, 1.116, 19.498], [8.674, 7.768, 18.919], [8.727, 2.358, 21.085], [6.987, 7.564, 23.041], [6.993, 10.007, 23.089], [5.238, 3.606, 22.669], [5.501, 2.894, 18.893], [6.989, 0.947, 21.564], [9.445, 10.115, 13.236], [6.983, 2.806, 17.149], [3.488, 2.312, 23.036], [3.485, 0.056, 17.83], [3.493, 6.192, 21.563], [8.74, -0.172, 21.275], [1.575, 6.528, 17.345], [3.487, 4.755, 23.094], [8.692, 9.155, 17.443], [1.733, 2.352, 21.084], [-0.007, 4.752, 23.099], [8.735, 7.606, 21.083], [5.242, -0.171, 21.272], [7.093, 1.341, 19.486], [5.175, 1.178, 17.922], [5.278, 4.585, 17.456], [1.775, 2.595, 19.036], [6.842, 6.487, 19.0], [0.08, 3.764, 19.355], [5.242, 8.857, 22.661], [5.236, 2.355, 21.081], [3.375, 5.212, 17.503], [6.988, 4.756, 23.098], [8.791, 2.58, 18.941], [8.807, 1.085, 17.544], [-0.017, 2.31, 23.039], [8.737, 3.606, 22.673], [5.161, 7.792, 18.934], [5.241, 5.076, 21.279], [5.243, 9.25, 17.366], [6.99, 6.195, 21.569], [3.472, 6.376, 19.302], [8.633, 1.658, 14.609], [1.744, 8.854, 22.662], [-0.006, 6.189, 21.566], [-0.018, -0.088, 17.788], [1.65, 3.865, 17.197], [1.749, 7.601, 21.077], [6.982, 2.313, 23.042], [3.497, 7.562, 23.034], [8.741, 5.079, 21.287], [1.781, 7.848, 18.951], [3.49, 0.943, 21.561], [0.06, 5.138, 17.893], [0.052, 8.896, 19.126], [6.908, 8.966, 19.282], [-0.012, 1.222, 19.443], [-0.002, 7.56, 23.033], [6.825, 0.22, 15.898], [1.741, 5.074, 21.276], [8.741, 8.858, 22.667], [3.552, 1.179, 15.794], [9.148, 3.871, 17.292], [-0.009, 10.001, 23.092], [7.331, 4.935, 17.444], [6.941, 0.004, 17.946], [3.528, 3.667, 18.952], [1.738, -0.174, 21.273], [-0.011, 0.942, 21.566], [1.739, 3.605, 22.669], [1.672, 1.182, 17.563], [5.242, 7.604, 21.077], [4.982, 5.186, 14.159], [7.486, 5.102, 15.234], [1.414, 8.146, 12.983], [2.068, 7.742, 15.423], [0.015, 6.446, 19.459], [8.658, 9.644, 15.261], [3.504, 8.989, 19.241], [1.424, 2.004, 15.501], [4.274, 7.047, 16.889], [6.431, 4.271, 14.078], [5.884, 2.646, 14.757], [9.732, 8.096, 12.472], [1.971, 9.09, 17.214], [7.898, 6.734, 14.663], [4.054, 8.793, 14.73], [5.245, 8.189, 15.936], [7.291, 1.891, 15.688], [8.897, 6.368, 17.445], [7.237, 3.951, 19.291], [3.412, 9.499, 12.216]]}, "notes_on_the_results": {"known_limit": "Where our DFT code holds a lanthanide's 4f shell in the core, it uses pslibrary's PAW files with an added f projector. That projector was set by agreement with VASP, so a repeat in VASP isn't wholly independent. "}, "run_times": ["melt and quench of 2 cells with the learned potential PET-MAD, 64 runs (164 atoms): 2,225 to 6,183 s each on 4 vCPUs (AMD EPYC, Intel Xeon).", "r²SCAN relaxation in our DFT code, 128 runs (164 atoms): 113 to 864 s each on 16 vCPUs (AMD EPYC, Intel Xeon).", "HSE06 single point in our DFT code, 4 runs (164 atoms): 510 to 821 s each on 16 vCPUs (AMD EPYC, Intel Xeon)."]}